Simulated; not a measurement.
{"formula": "SrSb3Se6", "space_group": "P2_1/m", "property": "Bader charges", "method": {"name": "r²SCAN+rVV10, with Bader's analysis of the density", "program": "our DFT code", "known_error": "In our tests on over 100 crystals, our DFT code's and VASP's mean charges of an element differed by 0.01 e in the median, and by about 0.3 e at most, in perchlorates, where our DFT code's match a calculation with all the electrons."}, "notes": ["Sites are numbered by element in the order of the structure's list, and are given only where an element's atoms differ by 0.05 e or more.", "A Bader charge is not an oxidation state: in a salt it's usually smaller, and in an alloy it also counts how the atoms share the space.", "Our own script averages the atoms' charges, and gives any maximum of the density on a bond between two like atoms of a non-metal or metalloid to those atoms.", "Electrons between the atoms, as in an electride, count as an atom's unless the density has a maximum there.", "The values leave out spin–orbit coupling."], "values": {"mean_charges_e": {"Sr": 1.49, "Sb": 1.05, "Se": -0.77}, "charges_of_unlike_sites_e": {"Se1": -0.59, "Se2": -0.72, "Se3": -0.66, "Se4": -0.9, "Se5": -0.84, "Se6": -0.93}, "mean_basin_volumes_Å3": {"Sr": 18.8, "Sb": 22.5, "Se": 32.3}}, "structure": {"cell": {"a": 12.356, "b": 3.996, "c": 12.368, "beta": 113.33}, "sites": [["Sr", "2e", 0.2119, 0.25, 0.0497], ["Sb", "2e", 0.346, 0.25, 0.4644], ["Sb", "2e", 0.6147, 0.25, 0.1509], ["Sb", "2e", 0.9509, 0.25, 0.7181], ["Se", "2e", 0.1327, 0.25, 0.465], ["Se", "2e", 0.2242, 0.25, 0.7878], ["Se", "2e", 0.5657, 0.25, 0.3731], ["Se", "2e", 0.5861, 0.25, 0.9257], ["Se", "2e", 0.7444, 0.25, 0.7325], ["Se", "2e", 0.9851, 0.25, 0.1073]], "relaxed_in": "r²SCAN+rVV10", "starting_structure": "a calculated one from the Alexandria database"}, "ground_state": {"method": "r²SCAN+rVV10", "program": "our DFT code", "energy_above_hull_meV_per_atom": 55, "magnetic_order": "none"}, "run_times": {"this_property": ["Our DFT code, r²SCAN+rVV10 single point with Bader charges (20 atoms, 168 k-points): 48 s on 16 vCPUs (AMD EPYC)."]}}